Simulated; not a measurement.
{"property": "hyperfine couplings of a paramagnetic defect, as ESR and ENDOR would see them", "host": "α-Al₂O₃", "formula": "Al2O3", "defect": "Mg on a site of Al next to Mg on a site of Al", "symbol": "Mg_Al–Mg_Al", "charge": -1, "spin_S": "1/2", "method": "Every coupling is calculated by DFT, and not measured, in the plane-wave PAW program VASP 6.6.1 (a patched build), with the tensors as in Szász, Hornos, Marsman and Gali (Phys. Rev. B 88, 075202). Each is under its method's name: the screened hybrid HSE06; DD-PBE0, an unscreened hybrid with a share of 1/ε∞ = 0.322 of exact exchange (with ε∞ from r²SCAN in our DFT code); the meta-GGA r²SCAN; or the GGA PBEsol. With less exact exchange a trapped carrier tends to spread further. The cell has 190 sites, on r²SCAN's lattice from our DFT code, with the Γ point alone, a cutoff of 405 eV and the PAW files Al_GW, Mg_pv and O. The starting structure and the spin came from an earlier search over sites, shapes and spins, in r²SCAN and HSE06 in our DFT code. HSE06 relaxed it at that spin, aiming at forces under 0.05 eV/Å. Each method was then made self-consistent at that one structure and spin, from HSE06's orbitals. The contact term includes VASP's perturbative term for the core's polarisation at O, which VASP finds with a GGA's potential in every method. It leaves out the frozen core's polarisation at Al and Mg. The calculation is scalar-relativistic, with no spin–orbit coupling, and so has no g shift and no orbital term. It has no vibrations either. Nuclear spins, moments and abundances are from EasySpin's table, after Stone (IAEA INDC(NDS)-0658 and 0650).", "lab_check": "For nuclei other than transition-metal guests' own, the method passed its check against 73 measured couplings of 45 centres: HSE06's median error in a coupling's size was 7%, with 65 within 30%. DD-PBE0's was 7%, r²SCAN's 10% and PBEsol's 19%. HSE06's median error in 16 measured quadrupole couplings' sizes was 8%, and 58 of 71 centres had the point group of their source's model. Signs weren't checked, and many of the measured values were read from abstracts or from others' tables. Another 8 measured centres have no finished calculation.", "known_error": "In tests in HSE06 on a few centres, the largest coupling of the atom with the most spin changed by up to 7% in a cell twice as large (5 centres, in SiC, AlN, Si₃N₄ and HfO₂), by up to 3% with a higher cutoff and finer grids (9 centres), and by under 1% when relaxed further (10). In the first two of those tests, weaker couplings changed by up to 11% and 6%. All of those were at the Γ point. For five more centres in smaller cells of InGaZnO₄, In₂O₃ and ZnO, three of them at a mean-value point, the higher cutoff and finer grids changed none by over 4%. In narrower gaps the spin reaches further, and the errors are larger: for Se⁺ in Si, in PBEsol, 512 sites on a mesh changed the nearest Si's coupling by about 20%, and a weaker one by over a factor of two. Each PAW file was tested on a few small radicals or free ions, against all-electron X2C in PySCF in the same functional, with the coupling's operator by our own code. Each isotope below has VASP's error in a for the worst test with s-like spin, and for the worst with pure p or d spin, whose a comes from polarisation alone, where there was such a test. Those errors are percentages of the all-electron HSE06 value, and a positive one lies on the side away from zero. With p or d spin, much of r²SCAN's and PBEsol's difference from HSE06 in a is this error in the core's treatment, so b and the atoms' spins compare the functionals more fairly. The field gradients weren't tested in that way. Quadrupole couplings of B, Zn, Ga, Ge and In may be somewhat off. Searching 61 defects again, with three times the random moves, found a lower state at 7 of their 183 stable charges (4%).", "definitions": "Couplings are for H = S·A·I, with the state's whole spin S, and include the sign of the isotope's magnetic moment. The isotropic part a is the contact term. The axial part b is half of the dipolar principal value of largest size, so an axial tensor has a + 2b along its axis and a − b across it. At g = 2, 28.0 MHz splits a line by 1 mT. Vzz is the electric field gradient's principal value of largest size, and η is |Vxx − Vyy|/|Vzz|. In the methods other than HSE06, b and Vzz are from the principal values whose axes lie nearest to HSE06's. An atom's spin is the net spin, in electrons, of all the space that is nearer to it than to any other atom, so a vacancy's is shared among its neighbours. The parts by angular momentum are those within its PAW sphere, which misses much of a diffuse orbital and can take in some of a neighbour's. Places are in Å from the defect's middle. They and the axes are in the Cartesian frame of the primitive cell below. A small v is a vacancy.", "notes": ["The quadrupole coupling of Al may be somewhat too small, through its PAW file."], "structure_in_HSE06": {"in_words": "One Mg lies on a 6-fold site of Al, with 6 O at 1.91 to 2.29 Å. One Mg lies on a 6-fold site of Al, with 6 O at 1.95 to 2.06 Å. Those two atoms are 2.88 Å apart.", "atoms_as_element_x_y_z_spin": ["Mg -1.21 -0.71 -0.31 0.00", "Mg 1.21 0.71 0.31 0.00", "O -2.01 -2.28 -1.06 0.00", "O 0.52 -0.56 -1.11 0.01", "O 2.16 -0.74 1.19 0.00", "O -2.19 0.82 -1.01 0.02", "O 1.93 2.32 1.18 0.01", "O -0.52 0.71 1.35 0.74", "O 2.71 0.72 -1.08 0.00", "O 0.42 2.04 -1.07 0.00", "O -0.49 -1.94 1.21 0.00", "O -2.69 -0.62 1.22 0.05"]}, "spin_on_all_atoms_by_element": {"HSE06": {"Al": -0.01, "Mg": 0.0, "O": 1.01}, "DD-PBE0": {"Al": -0.01, "Mg": 0.0, "O": 1.01}, "r²SCAN": {"Al": -0.01, "Mg": 0.0, "O": 1.01}, "PBEsol": {"Al": 0.0, "Mg": 0.0, "O": 1.0}}, "isotopes": {"²⁵Mg": {"I": "5/2", "γ/2π_MHz/T": -2.608, "Q_barn": 0.199, "natural_abundance_percent": 10.0, "tests_on_radicals": {"with s-like spin": {"all_electron_a_in_HSE06_MHz": -177, "VASP's_error_percent": {"HSE06": 0, "r²SCAN": -6, "PBEsol": 0}}, "VASP's_error_in_b_in_HSE06_percent": 1}}, "¹⁷O": {"I": "5/2", "γ/2π_MHz/T": -5.774, "Q_barn": -0.0256, "natural_abundance_percent": 0.038, "tests_on_radicals": {"with s-like spin": {"all_electron_a_in_HSE06_MHz": -275, "VASP's_error_percent": {"HSE06": 3, "r²SCAN": 15, "PBEsol": 6}}, "with pure p spin": {"all_electron_a_in_HSE06_MHz": -58.8, "VASP's_error_percent": {"HSE06": 5, "r²SCAN": 69, "PBEsol": 19}}, "VASP's_error_in_b_in_HSE06_percent": 2}}, "²⁷Al": {"I": "5/2", "γ/2π_MHz/T": 11.103, "Q_barn": 0.1466, "natural_abundance_percent": 100.0, "tests_on_radicals": {"with s-like spin": {"all_electron_a_in_HSE06_MHz": 640, "VASP's_error_percent": {"HSE06": -1, "r²SCAN": -5, "PBEsol": 0}}, "with pure p spin": {"all_electron_a_in_HSE06_MHz": -118, "VASP's_error_percent": {"HSE06": 4, "r²SCAN": 11, "PBEsol": -4}}, "VASP's_error_in_b_in_HSE06_percent": 0}}}, "about_the_shells": "No symmetry was imposed on the runs. The approximate point group has those of the crystal's operations that keep the nearby atoms within 0.07 Å (0.2 Å in a flexible network, if its bonds match), and the main spins and their couplings within 15%, in HSE06 or on a mesh if one was run. Spins and tensors are averaged over it, since the supercell and its k-point often have less symmetry than the defect. Where they split like nuclei by more than that, the group found is too low. A shell is the nuclei of one element that lie about as far from the defect's middle and whose principal values match within about 5% of the largest, by symmetry or by chance. Its values are their mean, and its place, neighbours and axis are those of one of them. Only the defect's own atoms, those with the most spin and the most strongly coupled are given, and none that lies nearly as close to the defect's image in the next cell. The values are for one frozen structure, whose spin can be gathered on fewer atoms than ESR finds. A real centre that hops or tunnels between like distortions shows their average, and one on another of the host's sites may differ.", "approximate_point_group": "C1", "shells": [{"nucleus": "²⁵Mg", "count": 1, "role": "the defect's own", "place_Å": "-1.21 -0.71 -0.31", "from_the_nearest_atom_with_the_most_spin_Å": 2.29, "neighbours": "6 O at 1.91 to 2.29 Å", "spin_on_each_atom": {"HSE06": 0.004, "DD-PBE0": 0.004, "r²SCAN": 0.002, "PBEsol": 0.003}, "spin_in_its_sphere_in_HSE06": {"s": -0.001, "d": 0.001}, "isotropic_a_MHz": {"HSE06": 2.38, "DD-PBE0": 2.31, "r²SCAN": 1.98, "PBEsol": 1.23}, "axial_b_MHz": {"HSE06": -0.45, "DD-PBE0": -0.49, "r²SCAN": -0.36, "PBEsol": -0.3}, "principal_values_in_HSE06_MHz": [2.84, 2.82, 1.48], "axis_of_b_in_HSE06": "0.35 0.61 0.71", "quadrupole_coupling_eQVzz/h_MHz": {"HSE06": 9.01, "DD-PBE0": 9.26, "r²SCAN": 8.39, "PBEsol": 7.08}, "η_in_HSE06": 0.25}, {"nucleus": "²⁵Mg", "count": 1, "role": "the defect's own", "place_Å": "1.21 0.71 0.31", "from_the_nearest_atom_with_the_most_spin_Å": 2.02, "neighbours": "6 O at 1.95 to 2.06 Å", "spin_on_each_atom": {"HSE06": -0.002, "DD-PBE0": -0.002, "r²SCAN": -0.002, "PBEsol": -0.001}, "spin_in_its_sphere_in_HSE06": {"s": -0.001, "p": -0.001}, "isotropic_a_MHz": {"HSE06": 1.89, "DD-PBE0": 1.89, "r²SCAN": 1.81, "PBEsol": 1.42}, "axial_b_MHz": {"HSE06": -0.36, "DD-PBE0": -0.38, "r²SCAN": -0.26, "PBEsol": -0.21}, "principal_values_in_HSE06_MHz": [2.26, 2.24, 1.18], "axis_of_b_in_HSE06": "0.84 -0.01 -0.55", "quadrupole_coupling_eQVzz/h_MHz": {"HSE06": 5.98, "DD-PBE0": 6.35, "r²SCAN": 4.92, "PBEsol": 3.55}, "η_in_HSE06": 0.59}, {"nucleus": "¹⁷O", "count": 1, "role": "the one with the most spin in HSE06", "place_Å": "-0.52 0.71 1.35", "neighbours": "2 Al at 1.83 to 1.95 Å and 2 Mg at 2.02 to 2.29 Å", "spin_on_each_atom": {"HSE06": 0.745, "DD-PBE0": 0.795, "r²SCAN": 0.626, "PBEsol": 0.495}, "spin_in_its_sphere_in_HSE06": {"s": 0.011, "p": 0.61}, "isotropic_a_MHz": {"HSE06": -43.9, "DD-PBE0": -49.5, "r²SCAN": -77.0, "PBEsol": -19.5}, "core's_part_of_a_in_HSE06_MHz": 96.3, "axial_b_MHz": {"HSE06": -115, "DD-PBE0": -122, "r²SCAN": -98.3, "PBEsol": -75.7}, "principal_values_in_HSE06_MHz": [-275, 71.9, 71.2], "axis_of_b_in_HSE06": "0.69 0.16 0.71", "quadrupole_coupling_eQVzz/h_MHz": {"HSE06": -13.4, "DD-PBE0": -14.4, "r²SCAN": -11.0, "PBEsol": -7.99}, "η_in_HSE06": 0.09}, {"nucleus": "¹⁷O", "count": 1, "place_Å": "0.23 2.09 3.30", "from_the_nearest_atom_with_the_most_spin_Å": 2.51, "neighbours": "4 Al at 1.87 to 2.02 Å", "spin_on_each_atom": {"HSE06": 0.117, "DD-PBE0": 0.098, "r²SCAN": 0.135, "PBEsol": 0.134}, "spin_in_its_sphere_in_HSE06": {"s": 0.003, "p": 0.105}, "isotropic_a_MHz": {"HSE06": -16.0, "DD-PBE0": -17.1, "r²SCAN": -20.8, "PBEsol": -9.16}, "core's_part_of_a_in_HSE06_MHz": 17.2, "axial_b_MHz": {"HSE06": -20.7, "DD-PBE0": -17.7, "r²SCAN": -23.0, "PBEsol": -21.6}, "principal_values_in_HSE06_MHz": [-57.4, 4.76, 4.67], "axis_of_b_in_HSE06": "0.20 0.60 0.78", "quadrupole_coupling_eQVzz/h_MHz": {"HSE06": -0.93, "DD-PBE0": -1.0, "r²SCAN": -0.91, "PBEsol": -0.93}, "η_in_HSE06": 0.95}, {"nucleus": "²⁷Al", "count": 1, "place_Å": "-1.28 2.21 2.07", "from_the_nearest_atom_with_the_most_spin_Å": 1.83, "neighbours": "6 O at 1.83 to 2.01 Å", "spin_on_each_atom": {"HSE06": -0.008, "DD-PBE0": -0.008, "r²SCAN": -0.007, "PBEsol": -0.004}, "spin_in_its_sphere_in_HSE06": {"s": -0.003, "p": -0.005, "d": -0.002}, "isotropic_a_MHz": {"HSE06": -24.9, "DD-PBE0": -25.5, "r²SCAN": -22.3, "PBEsol": -17.8}, "axial_b_MHz": {"HSE06": 1.12, "DD-PBE0": 1.21, "r²SCAN": 0.77, "PBEsol": 0.59}, "principal_values_in_HSE06_MHz": [-26.4, -25.6, -22.6], "axis_of_b_in_HSE06": "-0.34 0.84 0.42", "quadrupole_coupling_eQVzz/h_MHz": {"HSE06": 2.86, "DD-PBE0": 2.76, "r²SCAN": 3.08, "PBEsol": 3.45}, "η_in_HSE06": 0.89}, {"nucleus": "¹⁷O", "count": 1, "place_Å": "-2.69 -0.62 1.22", "from_the_nearest_atom_with_the_most_spin_Å": 2.55, "neighbours": "3 Al at 1.84 to 1.92 Å and 1 Mg at 2.13 Å", "spin_on_each_atom": {"HSE06": 0.048, "DD-PBE0": 0.042, "r²SCAN": 0.058, "PBEsol": 0.06}, "spin_in_its_sphere_in_HSE06": {"s": 0.001, "p": 0.044}, "isotropic_a_MHz": {"HSE06": -7.9, "DD-PBE0": -8.73, "r²SCAN": -9.77, "PBEsol": -4.43}, "core's_part_of_a_in_HSE06_MHz": 7.04, "axial_b_MHz": {"HSE06": -8.85, "DD-PBE0": -7.85, "r²SCAN": -10.2, "PBEsol": -10.0}, "principal_values_in_HSE06_MHz": [-25.6, 0.97, 0.91], "axis_of_b_in_HSE06": "0.87 0.49 0.05", "quadrupole_coupling_eQVzz/h_MHz": {"HSE06": 3.39, "DD-PBE0": 3.34, "r²SCAN": 3.32, "PBEsol": 3.21}, "η_in_HSE06": 0.11}, {"nucleus": "²⁷Al", "count": 1, "place_Å": "-1.26 -0.68 2.49", "from_the_nearest_atom_with_the_most_spin_Å": 1.95, "neighbours": "6 O at 1.83 to 1.95 Å", "spin_on_each_atom": {"HSE06": -0.006, "DD-PBE0": -0.006, "r²SCAN": -0.005, "PBEsol": -0.003}, "spin_in_its_sphere_in_HSE06": {"s": -0.002, "p": -0.003, "d": -0.002}, "isotropic_a_MHz": {"HSE06": -13.9, "DD-PBE0": -14.2, "r²SCAN": -12.5, "PBEsol": -10.4}, "axial_b_MHz": {"HSE06": 0.95, "DD-PBE0": 1.05, "r²SCAN": 0.66, "PBEsol": 0.48}, "principal_values_in_HSE06_MHz": [-15.0, -14.8, -12.0], "axis_of_b_in_HSE06": "0.33 0.74 -0.59", "quadrupole_coupling_eQVzz/h_MHz": {"HSE06": 2.45, "DD-PBE0": 2.47, "r²SCAN": 2.42, "PBEsol": 2.65}, "η_in_HSE06": 0.69}, {"nucleus": "¹⁷O", "count": 1, "place_Å": "0.42 -0.75 3.31", "from_the_nearest_atom_with_the_most_spin_Å": 2.62, "neighbours": "4 Al at 1.85 to 1.99 Å", "spin_on_each_atom": {"HSE06": 0.023, "DD-PBE0": 0.021, "r²SCAN": 0.026, "PBEsol": 0.026}, "spin_in_its_sphere_in_HSE06": {"p": 0.021}, "isotropic_a_MHz": {"HSE06": -1.44, "DD-PBE0": -2.09, "r²SCAN": -2.26, "PBEsol": -0.18}, "core's_part_of_a_in_HSE06_MHz": 3.46, "axial_b_MHz": {"HSE06": -4.55, "DD-PBE0": -4.28, "r²SCAN": -5.0, "PBEsol": -4.51}, "principal_values_in_HSE06_MHz": [-10.5, 3.14, 3.08], "axis_of_b_in_HSE06": "0.20 -0.53 0.83", "quadrupole_coupling_eQVzz/h_MHz": {"HSE06": 2.23, "DD-PBE0": 2.24, "r²SCAN": 2.08, "PBEsol": 2.05}, "η_in_HSE06": 0.54}], "agreement_between_methods": {"about": "Each is against HSE06. The overlap is 1 − Σ|s − s′|/Σ(|s| + |s′|) over all atoms, and is 1 where their spins are the same. The counts and the mean are over the shells above that have a principal value of 5 MHz or more in HSE06, and the mean is of the changes' sizes, in the principal value whose axis lies nearest to that of HSE06's largest.", "DD-PBE0": {"overlap_of_the_atoms'_spins": 0.95, "shells_with_the_same_sign_of_a": "6 of 6", "same_strongest_shell": true, "mean_change_in_the_largest_principal_value_percent": 5}, "r²SCAN": {"overlap_of_the_atoms'_spins": 0.88, "shells_with_the_same_sign_of_a": "6 of 6", "same_strongest_shell": true, "mean_change_in_the_largest_principal_value_percent": 12}, "PBEsol": {"overlap_of_the_atoms'_spins": 0.76, "shells_with_the_same_sign_of_a": "6 of 6", "same_strongest_shell": true, "mean_change_in_the_largest_principal_value_percent": 20}}, "host_crystal": {"space_group": "R-3c", "primitive_cell_Å": ["-4.7596 0.0000 0.0000", "2.3798 -4.1219 0.0000", "-2.3798 1.3740 4.3321"], "supercell_matrix": [[-2, -3, -1], [0, 2, -1], [3, 0, -1]], "nearest_image_Å": 12.7}, "run_times": ["a rough start in PBEsol or PBEsol+U, an HSE06 relaxation, and the couplings in HSE06 and then in the three other methods, in VASP (190 atoms): 5,291 s on 16 vCPUs (AMD EPYC)."]}